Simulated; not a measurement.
{"formula": "LiCuRhF6", "space_group": "C2/c", "property": "magnetic ground state among collinear orders", "method": {"name": "r²SCAN+U (U = 3 eV on Cu)", "program": "dft", "known_error": "It can choose the wrong order, or give one to a crystal that really has none, and on three antiferromagnets of divalent Cu in our tests, r²SCAN with a U made the strongest coupling 1.3 to 1.9 times the measured one. Its competing phases and elements may have used any of our builds. Put on one zero, their energies agreed within 0.13 meV per atom in nine of ten, but about one magnetic run in fifty ended in another state."}, "notes": ["The moments are spins alone, and a site's is that within a sphere whose radius is about 0.4 of its atom's shortest bond.", "A label such as F2 counts that element's sites, in the structure's order.", "In our tests on five chlorides and bromides, the gap in r²SCAN with a U was up to 1.5 eV too narrow. We have tested no fluoride, whose gap may be several eV too narrow.", "Where Cu is beyond divalent, the gap and the moments can be false: r²SCAN with a U gave both to LaCuO₃, whose films are paramagnetic metals (Wang et al., arXiv:2504.07369, 2025).", "With a U, an order of the d orbitals can distort a crystal far more than it really does."], "caution": "Some of these results are doubtful; see the notes after them.", "values": {"magnetic_order": "antiferromagnetic", "kind_of_order_is_decided_in_this_method": true, "net_moment_μB_per_formula_unit": 0.0, "site_moments_μB": {"Cu": [0.8, -0.8], "F2": [0.04, -0.04]}, "list_of_orders": [{"order": "the ground state's order (spins opposed in all of the Cu–Cu pairs at 4.46 Å, none at 4.93 Å and none at 5.05 Å)", "energy_meV_per_magnetic_atom": -1.5}, {"order": "spins opposed in all of the Cu–Cu pairs at 4.46 Å, none at 4.93 Å and all at 5.05 Å", "energy_meV_per_magnetic_atom": -0.9}, {"order": "spins opposed in half of the Cu–Cu pairs at 4.46 Å, none at 4.93 Å and none at 5.05 Å", "energy_meV_per_magnetic_atom": -0.7}, {"order": "spins opposed in half of the Cu–Cu pairs at 4.46 Å, none at 4.93 Å and all at 5.05 Å", "energy_meV_per_magnetic_atom": -0.5}, {"order": "parallel spins", "energy_meV_per_magnetic_atom": 0}]}, "structure": {"cell": {"a": 4.925, "b": 8.816, "c": 8.925, "beta": 92.28}, "sites": [["Li", "4e", 0, 0.3278, 0.25], ["Cu", "4a", 0, 0, 0], ["Rh", "4e", 0, 0.662, 0.25], ["F", "8f", 0.1735, 0.1642, 0.3727], ["F", "8f", 0.1755, 0.4963, 0.3737], ["F", "8f", 0.1771, 0.1762, 0.8688]], "relaxed_in": "r²SCAN+U (U = 3 eV on Cu)", "starting_structure": "a calculated one from the Alexandria database"}, "ground_state": {"method": "r²SCAN+U", "program": "dft", "energy_above_hull_meV_per_atom": 11}, "notes_on_the_results": {"notes": ["By their coarse meshes of k-points, the list's energies can be several meV off.", "The crystal's relaxation began in space group P-31c with 18 atoms in the primitive cell, and didn't keep that symmetry.", "Spins are opposed in all of the Cu–Cu pairs at 4.46 Å and in none at 4.93 Å. The spins form alternating (001) layers, 4.5 Å apart.", "This is the lowest state found from ten collinear starts. The list's distances and energies, per Cu, are from rougher runs with fewer k-points, on the structure relaxed from parallel spins. With the full k-points, and relaxed only where that promised a gain, this state lies 1.5 meV per Cu below parallel spins. Relaxing this order promised next to no gain, so its structure is the one to which the parallel start relaxed. The list leaves out further states, from −0.5 up.", "The electrons with a U may settle in several states, and this is the lowest that a search found in this cell. The orbitals with a U have less symmetry than the starting structure, and the atoms were free to follow. A run that starts from free atoms' orbitals, with high parallel spins, ends instead in a metal. That lies 45 meV per atom above the lowest state that a search of the orbitals finds, with both on a starting guess that a learned potential had relaxed and DFT hadn't."]}}